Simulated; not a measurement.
{"formula": "KCu2VS4", "space_group": "Ama2", "property": "band gap under pressure", "method": {"name": "r²SCAN, from cells of slightly less and more volume with the shape and atoms relaxed, at 0 K", "program": "dft", "known_error": "In our tests of r²SCAN on nine mostly stiff crystals without moments, the gap's dE/d ln V was on average 1.0 eV from the measured one and its dE/dP 7 meV per GPa, though a soft crystal's error per GPa can be many times that."}, "notes": ["The remaining notes are on the crystal's structure and ground state.", "r²SCAN puts Cu's and Ag's filled d levels too high, so such a compound's gap is typically 0.6 to 1.1 eV too narrow, and can close."], "caution": "Some of these results are doubtful; see the notes after them.", "values": {"gap_slope_with_pressure_meV_per_GPa": -9.8, "gap_slope_with_log_volume_eV": 0.24, "least_direct_gap_slope_with_log_volume_eV": 0.06, "hydrostatic_bulk_modulus_GPa": 24.7}, "structure": {"cell": {"a": 7.345, "b": 17.975, "c": 5.368}, "sites": [["K", "4b", 0.25, 0.1822, 0], ["Cu", "4a", 0, 0, 0.2585], ["Cu", "4b", 0.25, 0.393, 0.2407], ["V", "4b", 0.25, 0.3906, 0.741], ["S", "4b", 0.25, 0.2938, 0.5049], ["S", "4b", 0.25, 0.4923, 0.5063], ["S", "8c", 0.0072, 0.3915, 0.976]], "relaxed_in": "r²SCAN", "starting_structure": "a calculated one from the Materials Project"}, "ground_state": {"method": "r²SCAN", "program": "dft", "energy_above_hull_meV_per_atom": 0, "band_gap_eV": 1.25, "magnetic_order": "none"}, "notes_on_the_results": {"notes": ["With 2% less and more volume (steps of 0.02 in ln V), and the shape and atoms relaxed, the pressure changes by +0.53 and −0.46 GPa, which is a bulk modulus of 24.7 GPa. Each 1% of volume changes a by 0.38%, b by 0.47% and c by 0.15%.", "The r²SCAN gap changes by −6 meV when squeezed and by +4 meV when stretched, so dE/d ln V is 0.24 eV and dE/dP is −9.8 meV per GPa.", "The least direct gap changes by −2 meV when squeezed and by +1 meV when stretched, so its dE/d ln V is 0.06 eV and its dE/dP is −2.5 meV per GPa.", "A slope of under 1 eV in the volume is within the method's error, so even its sign is unsure."]}, "run_times": {"this_property": ["r²SCAN relaxation in a fixed cell, 6 runs (16 atoms, 135 k-points): from 21 s (1 step) to 50 s (4 steps) on 16 vCPUs (AMD EPYC), summing to 3.4 min.", "r²SCAN single point with band energies, 3 runs (16 atoms, 36 k-points, bands at 18 k-points): 25 to 31 s each on 4 vCPUs (AMD EPYC), summing to 85 s.", "Together these used 60 vCPU-minutes."]}}